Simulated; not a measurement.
{"material": "amorphous Ge₂₆In₁₉Se₅₅", "family": "selector and phase-change alloys", "design": {"base": "Se", "second": "Ge", "second_percent": 26, "third": "In", "third_percent": 19, "fourth": null, "fourth_percent": 0}, "nominal_atomic_percent": {"Ge": 26.0, "In": 19.0, "Se": 55.0}, "method": "One cell of this glass, which learned potentials quenched from the melt and DFT then relaxed. One cell's values scatter about the glass's. The melts were cooled under a load, which was chosen to bring six trial glasses near their measured densities. So fast a quench leaves more disorder than a real glass has, and the composition may really crystallise or unmix. VASP then calculated the cells in r²SCAN+rVV10 at one k-point, without spin. A cell counts as relaxed if no force is over 0.15 eV/Å. A learned potential proposes how the ions follow a strain or a field, and directions in which it slides are pinned. That can leave one cell's modulus a fifth too high. The moduli are Voigt's averages, an upper bound. Neighbours are counted within 0.4 Å of the sum of their covalent radii but not across four-membered rings, and their means are over the atoms. The mean bond length averages each kind of bond's median. The formation energy is from the elements' crystals and molecules, whose runs had their own cutoff and k-meshes, with no correction. The electrons' responses are plain r²SCAN's. The spectrum is of independent electrons on a finer mesh, with the empty bands raised by HSE06's shift. Tauc's line is fitted where α is 100,000 to 400,000 per cm. The index is at 1550 nm, from that spectrum alone. The index leaves out the defects' absorption, below the Tauc gap or under 0.25 eV in r²SCAN. A nearly gapless cell's index can be a fifth from the others'.", "check_against_measurements": {"summary": "Against measurements on chalcogenide films and glasses, this method's mean error, and its root-mean-square error in a change, were: density 3% low and 4% (32 cases, and 1 with no value); Young's modulus 14% low and 20% (32 cases); index 7% high and 11% (18 cases); dielectric constant κ 4% high and 24% (8 cases, and 2 with no value); Tauc gap 22% low and 29% (27 cases). Over amorphous materials of all sorts, they were 1% high and 2% for 50 bond lengths, and 1% high and 13% for 53 coordination numbers. Between like materials the Tauc gap did no better than predicting no change. There were too few cases to judge dielectric constant κ. No formation energy or thermal conductivity was compared.", "properties": {"density": {"bar": "met", "least_change_taken_as_resolved": "10%"}, "Young's modulus": {"bar": "missed, with an error in a change of 20%, against a bar of 13% and 44% for predicting no change", "least_change_taken_as_resolved": "22%"}, "refractive index": {"bar": "missed, with an error in a change of 11%, against a bar of 3.5% and 22% for predicting no change", "least_change_taken_as_resolved": "13%"}, "mean bond length": {"bar": "missed, with an error in a change of 2.7% among films, against a bar of 2% and 22% for predicting no change", "least_change_taken_as_resolved": "4%"}, "mean coordination number": {"bar": "missed, with an error in a change of 13% (15% among films), against a bar of 10% and 69% for predicting no change", "least_change_taken_as_resolved": "17%"}}, "failed": {"Tauc gap, between like materials": "an error in a change of 29%, against a bar of 9% and 24% for predicting no change"}}, "atoms_in_the_cell": {"Ge": 27, "In": 20, "Se": 57}, "density_g_per_cm3": 5.066, "youngs_modulus_gpa": 29.289, "mean_coordination": 3.135, "mean_bond_length_angstrom": 2.581, "formation_energy_ev_per_atom": -0.322, "static_dielectric_constant": 18.734, "refractive_index": 3.212, "tauc_gap_ev": 0.833, "bulk_modulus_gpa": 19.611, "shear_modulus_gpa": 11.706, "electronic_dielectric_constant": 9.438, "hse06_gap_between_levels_at_gamma_ev": 0.932, "failures": [], "structure_from_the_learned_potential": {"cubic_cell_side_angstrom": 14.09, "positions_angstrom": {"Ge": [[6.786, 10.194, 9.706], [10.782, 12.865, 8.717], [11.644, 10.718, 10.05], [5.551, 12.481, 0.2], [7.764, 7.628, 3.617], [4.51, 2.246, 10.711], [7.519, 9.128, 1.565], [11.29, 8.417, 11.624], [3.333, 9.08, 3.338], [1.033, 7.126, 5.096], [12.724, 1.419, 0.832], [7.71, 8.157, 7.799], [13.735, 13.311, 7.332], [2.713, 6.123, 6.866], [14.017, 0.448, 3.553], [7.154, 9.673, 5.977], [13.283, 7.761, 3.359], [12.548, 5.108, 12.878], [7.888, 12.817, 1.124], [3.769, 12.489, 12.252], [8.004, 5.266, 1.417], [8.069, 13.854, 7.096], [2.39, 5.34, 10.283], [6.517, 11.947, 6.633], [13.661, 2.023, 5.53], [12.615, 12.4, 12.937], [14.009, 10.956, 5.285]], "In": [[1.127, 9.562, 11.983], [6.019, 0.901, 4.027], [12.918, 10.479, 0.767], [2.804, 13.665, 9.993], [13.956, 7.714, 8.454], [4.607, 4.916, 3.842], [6.307, 2.1, 0.264], [11.311, 1.839, 6.913], [5.089, 5.098, 13.046], [9.476, 1.509, 2.574], [9.251, 9.929, 12.625], [0.091, 7.166, 0.926], [12.002, 4.209, 3.474], [2.534, 1.217, 13.875], [2.622, 13.108, 5.951], [5.385, 8.949, 12.901], [11.405, 4.908, 9.492], [4.153, 3.021, 6.971], [9.915, 1.964, 11.129], [10.887, 7.47, 6.283]], "Se": [[9.293, 10.824, 1.131], [11.759, 8.163, 0.04], [9.986, 6.66, 10.778], [6.914, 11.068, 11.875], [6.166, 7.895, 9.595], [3.587, 7.119, 12.796], [1.633, 11.991, 8.192], [7.232, 2.998, 2.606], [4.718, 0.123, 1.638], [6.102, 1.04, 11.916], [1.921, 4.125, 8.018], [4.917, 4.548, 10.328], [0.705, 5.023, 13.859], [11.987, 13.821, 2.386], [1.363, 12.613, 3.639], [3.53, 10.272, 11.293], [5.547, 8.459, 4.647], [8.776, 6.22, 7.157], [7.568, 4.282, 13.218], [3.904, 3.345, 0.506], [10.491, 12.264, 11.784], [5.709, 6.148, 1.823], [11.15, 6.698, 3.684], [5.179, 11.494, 8.535], [4.943, 12.573, 4.937], [8.962, 0.561, 0.091], [4.734, 1.047, 8.624], [12.895, 0.72, 12.698], [10.135, 2.955, 4.697], [0.286, 4.039, 4.466], [5.288, 10.228, 1.208], [12.723, 5.683, 7.382], [8.178, 13.347, 3.467], [13.056, 3.643, 11.01], [1.312, 9.5, 0.497], [1.315, 1.12, 6.926], [13.694, 7.594, 11.094], [8.591, 13.76, 9.431], [12.504, 10.076, 3.374], [2.166, 1.978, 11.243], [3.748, 2.445, 4.401], [0.772, 1.964, 1.767], [7.221, 1.783, 6.241], [13.923, 11.691, 11.018], [2.533, 6.627, 3.201], [9.186, 9.509, 4.797], [11.34, 3.355, 0.999], [1.953, 12.787, 13.786], [2.523, 7.598, 8.823], [5.143, 5.441, 6.464], [9.742, 3.191, 8.469], [1.973, 9.428, 5.515], [12.434, 9.436, 7.214], [7.742, 7.776, 13.668], [10.329, 13.444, 6.271], [12.552, 0.483, 9.153], [8.957, 10.088, 8.73]]}}, "structure_relaxed_by_dft": {"cubic_cell_side_angstrom": 14.213, "positions_angstrom": {"Ge": [[6.781, 10.286, 9.807], [10.742, 12.966, 8.85], [11.896, 10.781, 10.21], [5.69, 12.644, 0.256], [7.889, 7.765, 3.697], [4.389, 2.257, 10.804], [7.569, 9.246, 1.612], [11.663, 8.569, 11.673], [3.424, 8.795, 3.207], [1.054, 7.254, 5.307], [12.797, 1.493, 0.856], [7.887, 8.385, 7.783], [13.717, 13.485, 7.249], [3.151, 6.339, 6.828], [14.155, 0.515, 3.566], [7.187, 9.864, 5.955], [13.536, 7.851, 3.454], [12.624, 5.208, 12.962], [7.979, 12.905, 1.221], [3.991, 12.715, 12.244], [7.979, 5.528, 1.235], [8.035, 14.029, 7.244], [2.454, 5.323, 10.218], [6.5, 12.094, 6.767], [13.706, 2.024, 5.563], [12.692, 12.462, 13.116], [14.204, 11.0, 5.317]], "In": [[1.204, 9.459, 12.08], [6.083, 0.908, 4.02], [13.038, 10.51, 0.766], [2.384, 13.669, 10.115], [0.169, 7.585, 8.428], [4.768, 4.829, 3.92], [6.278, 2.157, 0.377], [11.324, 1.851, 7.029], [4.994, 5.104, 13.141], [9.492, 1.56, 2.651], [9.288, 9.75, 12.563], [0.079, 7.228, 0.986], [12.061, 4.282, 3.507], [2.505, 1.352, 13.864], [2.553, 13.299, 5.989], [5.24, 9.09, 13.116], [11.434, 4.994, 9.618], [4.46, 2.974, 7.027], [10.127, 2.007, 11.26], [11.317, 7.316, 6.394]], "Se": [[9.331, 10.897, 1.045], [11.877, 8.226, 14.19], [10.183, 6.885, 10.877], [6.902, 11.053, 12.015], [6.329, 7.959, 9.552], [3.527, 7.17, 12.971], [1.392, 11.952, 7.942], [7.274, 3.085, 2.683], [4.811, 0.137, 1.737], [5.914, 1.066, 12.155], [2.21, 4.253, 7.871], [4.968, 4.546, 10.439], [0.614, 5.039, 13.997], [12.085, 14.037, 2.422], [1.398, 12.858, 3.631], [3.519, 10.363, 11.384], [5.637, 8.45, 4.733], [8.991, 6.455, 7.124], [7.482, 4.308, 13.303], [3.85, 3.408, 0.593], [10.646, 12.276, 11.875], [5.66, 6.196, 1.881], [11.327, 6.809, 3.742], [5.135, 11.535, 8.63], [4.915, 12.737, 5.074], [8.986, 0.581, 0.175], [4.659, 1.021, 8.777], [12.961, 0.671, 12.885], [10.197, 3.014, 4.769], [0.207, 4.054, 4.543], [5.361, 10.392, 1.303], [12.956, 5.519, 7.544], [8.295, 13.485, 3.552], [13.014, 3.606, 11.169], [1.327, 9.594, 0.488], [1.218, 1.165, 7.029], [13.996, 7.469, 11.116], [8.535, 13.984, 9.561], [12.638, 10.146, 3.365], [2.061, 2.226, 11.34], [3.777, 2.418, 4.492], [0.722, 2.039, 1.761], [7.222, 1.812, 6.288], [14.073, 11.693, 11.263], [2.489, 6.411, 3.375], [9.169, 9.782, 4.712], [11.359, 3.398, 1.03], [2.115, 13.031, 13.815], [2.776, 7.658, 8.976], [5.594, 5.273, 6.432], [9.768, 3.258, 8.577], [2.116, 9.542, 5.338], [12.824, 9.331, 7.177], [7.609, 7.795, 13.882], [10.249, 13.639, 6.357], [12.614, 0.475, 9.175], [8.966, 10.327, 8.822]]}}, "run_times": ["melt and quench on a learned NEP in LAMMPS, and an anneal on PET-MAD-S 1.6, 6 runs (96 to 104 atoms): 1,076 to 1,614 s each on 4 vCPUs (AMD EPYC).", "r²SCAN+rVV10 relaxation in VASP, 6 runs (96 to 104 atoms): 539 to 1,542 s each on 16 vCPUs (AMD EPYC).", "r²SCAN response to a field in VASP, 4 runs (96 to 104 atoms): 1,726 to 3,293 s each on 16 vCPUs (AMD EPYC, Intel Xeon).", "r²SCAN+rVV10 force constants in VASP, 4 runs (96 to 104 atoms): 478 to 898 s each on 16 vCPUs (AMD EPYC, Intel Xeon).", "r²SCAN+rVV10 elastic constants in VASP, 6 runs (96 to 104 atoms): 690 to 1,358 s each on 16 vCPUs (AMD EPYC, Intel Xeon).", "HSE06 levels in VASP, 4 runs (96 to 104 atoms): 126 to 795 s each on 16 vCPUs (AMD EPYC, Intel Xeon).", "r²SCAN optical spectrum in VASP, 4 runs (96 to 104 atoms): 438 to 585 s each on 16 vCPUs (AMD EPYC, Intel Xeon)."]}